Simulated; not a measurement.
{"formula": "TmPtP", "space_group": "P-6m2", "property": "orbital make-up of the electronic states", "method": {"name": "r²SCAN, with Löwdin's projections of the states", "program": "our DFT code", "known_error": "In our tests on 61 crystals, our DFT code and VASP agreed within 0.05 eV on a centre and 1 point on a share nine times in ten, but another choice of orbitals often changes a share by 10 to 60% of itself, and typically moves a centre by 0.1 eV, or by 0.3 for an early metal's d and 0.7 for a metal's p."}, "notes": ["Our DFT code projects the states on free atoms' orbitals, made orthogonal by Löwdin's method, and our own script averages over energy, so counts and shares are approximate.", "A shell's centre is the mean energy of the middle 80% of its filled states, over all its element's atoms, and its marks are the means around their 10% and 90% points. Its count includes its share of the bonds, so a formally empty shell has one too.", "Energies are from the Fermi level, and states are counted down to −12 eV, or −17 for Tm 5d and P 3p. A shell may have gaps between its marks, so its centre is a mean and needn't be a level. Weight in a distant band can pull a mark far out, and the centre too.", "Densities of states are of both spins, and are converged to about 5%, except beside narrow peaks and in dips. Those at the Fermi level are averaged over about 0.1 eV, so beside a steep edge they take in its tail.", "The rest of the states lies in shells that aren't named, such as most elements' outer s, or in no orbital, as between the atoms. Most metals' empty p shells aren't projected on, so their neighbours' counts and shares take in part of that weight.", "The d shell of Tm is wide enough to take in part of the neighbours' states, so its weight in the filled states and at the Fermi level can be too high.", "These states are calculated without spin–orbit coupling, which would split Pt 5d.", "The remaining notes are on the crystal's structure and ground state.", "Tm is calculated as trivalent, with its 4f electrons held in the core, so their moment and levels are left out. Its PAW file is pslibrary's, regenerated with an added f projector that was set by agreement with VASP.", "The ground state's values with spin–orbit coupling are our DFT code's without it, plus the changes that VASP finds in r²SCAN, since our DFT code can't add it with our PAW files that hold 4f electrons in the core."], "caution": "The crystal's structure or ground state is in some doubt; see the notes after the results.", "values": {"filled_shells": {"Tm 5d": {"electrons_per_atom": 2.1, "centre_eV": -3.35, "lower_mark_eV": null, "upper_mark_eV": -0.4}, "Pt 5d": {"electrons_per_atom": 8.9, "centre_eV": -4.15, "lower_mark_eV": -6.3, "upper_mark_eV": -1.9}, "P 3p": {"electrons_per_atom": 3.8, "centre_eV": -4.28, "lower_mark_eV": -7.0, "upper_mark_eV": -1.0}}, "states_at_the_fermi_level_per_eV_per_atom": 0.33, "mean_states_per_eV_per_atom_in_ranges_from_the_fermi_level": {"−1.5 to 0 eV": 0.48, "−0.3 to 0 eV": 0.38, "0 to 0.3 eV": 0.3, "0 to 1.5 eV": 0.35}, "shares_at_the_fermi_level_percent": {"Tm 5d": 48, "P 3p": 19, "Pt 5d": 17, "the rest": 16}, "states_at_the_fermi_level_per_eV_per_atom_of_its_element": {"Tm 5d": 0.48, "Pt 5d": 0.17, "P 3p": 0.19}}, "structure": {"cell": {"a": 4.078, "c": 3.818}, "sites": [["Tm", "1a", 0, 0, 0], ["Pt", "1d", "1/3", "2/3", 0.5], ["P", "1f", "2/3", "1/3", 0.5]], "relaxed_in": "r²SCAN", "starting_structure": "a calculated one from the Materials Project"}, "ground_state": {"method": "r²SCAN", "program": "our DFT code", "energy_above_hull_meV_per_atom": 0, "magnetic_order_without_4f_moments": "none"}, "notes_on_the_results": {"notes": ["Part of Tm 5d lies far down, among the s bands, which pull its lower mark down to −9.2 eV, so that isn't given as a value.", "Within 1.5 eV of the Fermi level the density of states, per eV and atom and averaged over about 0.1 eV, is highest (0.72) at −1.45 eV. It stays above half of that from −2.98 to −0.12 eV, which reaches beyond those 1.5 eV. Within 1.5 eV of the Fermi level it is lowest (0.24) at +0.55 eV.", "The remaining notes are on the crystal's structure and ground state.", "Only estimates put some other structures of this formula higher, so one may still be lower. They rest partly on a stored DFT result in VASP's r²SCAN, shifted by a fit to the scale of our DFT code's r²SCAN, and partly on a structure that a learned potential relaxed, and DFT didn't."]}, "run_times": {"this_property": ["Our DFT code, r²SCAN single point with density of states (3 atoms, 900 k-points, 6,137-point k-mesh for the density of states): 21 s on 4 vCPUs (AMD EPYC)."]}}